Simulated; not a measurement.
{"formula": "AgMg2AlS4", "space_group": "I-42m", "property": "Pockels effect", "method": {"name": "r²SCAN perturbation theory for χ⁽²⁾, the Raman tensors, the Born charges and the vibrations at Γ, in a clamped cell at 0 K and at low optical frequency", "program": "The DFT code, with our own scripts for combining those by Veithen, Gonze and Ghosez's formula", "known_error": "In our tests on ten bulk crystals with gaps over 1.5 eV in r²SCAN, a main entry was typically 16% from the measured one and 0.6 to 1.3 times it, but three or four times off against films of AlN and GaN, and other entries were rougher."}, "notes": ["r is in Voigt's notation, with x, y and z along a, b and c. Symmetry gives the entries that aren't listed, and all change sign in the inverted crystal.", "Each largest value is over all polarisations of the light and directions of the field. The field's sense, which isn't given, is the one that makes r positive, and its parts' signs follow that.", "A field E changes the refractive index n by −n³rE/2.", "The remaining notes are on the crystal's structure and ground state.", "r²SCAN puts Cu's and Ag's filled d levels too high, so such a compound's gap is typically 0.6 to 1.1 eV too narrow, and can close."], "structure": {"cell": {"a": 5.718, "c": 10.75}, "sites": [["Ag", "2a", 0, 0, 0], ["Mg", "4d", 0, 0.5, 0.25], ["Al", "2b", 0, 0, 0.5], ["S", "8i", 0.2265, 0.2265, 0.3772]], "relaxed_in": "r²SCAN", "starting_structure": "a calculated one, made by putting other elements into a structure from the Materials Project or the Crystallography Open Database and relaxing it with the learned potential PET-OMat"}, "values": {"largest_r_pm_per_V": 0.66, "largest_n3r_pm_per_V": 6.29, "largest_n3r_over_the_permittivity_along_the_field_pm_per_V": 0.93, "of_the_largest_r": {"light_polarised": "at θ = 66° from z and φ = 45° from x", "field": "at θ = 36° from z and φ = 45° from x", "electrons_part_pm_per_V": 0.34, "ions_part_pm_per_V": 0.32, "clamped_permittivity_along_the_field": 6.82, "vibrations_that_give_most": [{"frequency_cm-1": 237, "part_pm_per_V": 0.3, "kinetic_energy": "81% on S and 15% on Al"}, {"frequency_cm-1": 193, "part_pm_per_V": 0.13, "kinetic_energy": "70% on S, 17% on Mg and 13% on Ag"}, {"frequency_cm-1": 67, "part_pm_per_V": 0.1, "kinetic_energy": "62% on Ag, 20% on S and 11% on Al"}]}, "r_pm_per_V": {"r63": 0.65, "r41": 0.51}, "electrons_parts_pm_per_V": {"r63": 0.3, "r41": 0.32}, "ions_parts_pm_per_V": {"r63": 0.35, "r41": 0.2}, "refractive_indices_for_light_polarised": {"across c": 2.127, "along c": 2.069}}, "ground_state": {"method": "r²SCAN", "program": "dft", "energy_above_hull_meV_per_atom": 8, "magnetic_order": "none"}, "notes_on_the_results": {"notes": ["The electrons' response keeps r²SCAN's own gap, which is about 3.0 eV on its k-mesh, though a mesh can miss the band edges. The cell is clamped, as above its acoustic resonances, so the part that a piezoelectric strain adds is left out.", "The product n³r is largest for about the same light and field as r.", "The ratio of n³r to the clamped permittivity along the field is largest for about the same light and field as n³r."]}, "run_times": {"this_property": ["r²SCAN DFPT Raman tensors and χ⁽²⁾ with their ground state (8 atoms, 3×3×3 k-mesh, 8×8×8 k-mesh for the field's response in a reduced basis): 7.9 min on 16 vCPUs (Intel Xeon).", "r²SCAN DFPT Γ-point phonons, permittivity and Born charges with their ground state (8 atoms, 75 k-points, 144-point k-mesh for the field's response in a reduced basis): 1.7 min on 16 vCPUs (AMD EPYC).", "Together these used 2.6 vCPU-hours."]}}